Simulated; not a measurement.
{"formula": "Ca2Pd6Sn", "space_group": "C2/m", "property": "optical response and colour of a metal", "method": {"name": "r²SCAN", "program": "dft", "known_error": "In our tests on 21 metals, its reflectance near 633 nm missed the measured one by 4 percentage points in the median, but by 19 to 28 in copper, TiN and AuAl₂, and in an earlier test by 38 in VN."}, "notes": ["The spectrum is that of independent particles, without local fields or spin–orbit coupling. The free electrons' damping isn't calculated, but taken as 0.1 eV. The transitions between bands are smeared by 0.1 eV, and their lifetimes, which would smooth peaks and dips, are left out.", "A reflectance is a flat surface's at normal incidence, and the colour is that of its mirror reflection in daylight. They and ε are means over polarisations. The film is free-standing and has that mean ε, and the sunlight is AM1.5G. The sphere is far smaller than the wavelength, and a value for a range is a mean over photon energy.", "The lowest plasmon is taken as the first energy at which ε₁ rises through zero with an ε₂ under 2, or under 5 if that zero is sharp."], "values": {"unscreened_plasma_energy_of_free_electrons_eV": 3.55, "least_unscreened_plasma_energy_over_polarisations_eV": 3.25, "polarisation_of_plasmon_and_onset": "in the direction in which the crystal conducts best", "lowest_plasmon_eV": null, "interband_onset_eV": null, "reflectance_percent": {"450 nm": 52, "550 nm": 57, "633 nm": 58, "650 nm": 59}, "permittivity_at_633_nm": {"ε1": -5.8, "ε2": 16}, "interband_ε2": {"0.5 eV": 69, "0.75 eV": 63, "1 eV": 43, "1.25 eV": 31, "1.5 eV": 23, "2 eV": 16, "3 eV": 8.9, "5 eV": 5.2}, "plasmonic_quality_−ε1/ε2_at_633_nm": 0.35, "colour_CIELAB": {"L*": 80, "a*": -1, "b*": 4, "C*": 4}, "sunlight_absorbed_by_an_opaque_piece_percent": 38, "daylight_through_a_10_nm_film_percent": 29, "width_of_hyperbolic_range_eV": 0.0, "absorption_of_a_small_sphere_in_water_um2_per_um3": {"400 to 700 nm": 22, "700 to 1350 nm": 5.1}, "mean_interband_ε2_from_800_to_2500_nm": 46}, "structure": {"cell": {"a": 9.824, "b": 5.687, "c": 6.342, "beta": 104.24}, "sites": [["Ca", "4i", 0.358, 0, 0.1623], ["Pd", "4i", 0.1182, 0, 0.6782], ["Pd", "8j", 0.1382, 0.2613, 0.322], ["Sn", "2a", 0, 0, 0]], "relaxed_in": "r²SCAN", "starting_structure": "a calculated one from the Alexandria database"}, "ground_state": {"method": "r²SCAN", "program": "dft", "energy_above_hull_meV_per_atom": 38, "magnetic_order": "none"}, "notes_on_the_results": {"notes": ["The free electrons' plasma energy is 3.55 eV (4.0 at 26° from a, 3.4 along b and 3.2 at 12° from c). The plasmon is given for light polarised in the direction in which the crystal conducts best. That polarisation's ε₁ first rises through zero at 7.43 eV, but with an ε₂ of 2.3 that is too damped to count as a plasmon. With such a loss a zero counts only if its width is under a fifth of its energy, and this one's width is 4.67 eV. That polarisation has no plasmon up to 24 eV.", "Up to 8 eV, the mean ε₂ of the transitions between bands has a local peak of 72 at 0.6 eV. For light polarised in the direction in which the crystal conducts best, the ε₂ of the transitions between bands is already over 1 at 0.3 eV, the lowest energy that is looked at, so no onset is given.", "At 633 nm, depending on the polarisation, the reflectance runs from 57 to 61%, a contrast of 5 points by the unrounded values.", "The absorption of a small sphere of it in water has no strong, clear peak between 0.5 and 5 eV, but rises to 88 μm² per μm³ by 5 eV. The sphere's plasmon needs ε₁ near −3.5 and a small ε₂.", "From 6.96 eV to 7.81 eV, ε₁ is negative for one polarisation and positive for another, and that is the widest of several such stretches. But to count as hyperbolic it has to be larger in size than ε₂ in both, and no such range is 0.05 eV wide. Within that stretch it comes nearest at 7.55 eV, where ε is −0.14 + 2.2i at 27° from c and 0.14 + 2.2i at 42° from a."]}, "run_times": {"this_property": ["r²SCAN single point with independent-particle optics (9 atoms, 384 k-points, 164 bands, k·p interpolation between the k-points): 4.6 min on 4 vCPUs (AMD EPYC)."]}}